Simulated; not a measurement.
{"formula": "GaSb", "space_group": "F-43m", "property": "a dopant's or impurity's charge states, levels and formation energy", "of": {"defect": "Ba on Ga's site"}, "series": ["Guests on Ga's site in GaSb (F-43m)", "Ba on Ga's site in different crystals"], "results": {"r²SCAN+rVV10": {"method": {"name": "r²SCAN+rVV10 supercell at one k-point, searched from several starting structures in PBEsol, corrected for its size, and set against HSE06's band edges, with the energies of the states that are stable or nearly so from a larger supercell of 128 atoms at four k-points", "program": "VASP 6.6.1 for the supercells and the alignment of the band edges, and our DFT code for the host's permittivities, gap in HSE06 and competing phases, with our own scripts for the search, the relaxations and the size correction", "known_error": "As it's run here, 23 levels of single acceptors were 0.20 eV from measured ones on average, or 48% of their mean depth, and mostly too deep. It gave no value for 1 more, which may be the harder ones. The tests of the method as it's run here weren't blind: the calculation, and our rules for which values count, were refined after results on those cases had been seen, though nothing was fitted to them. With earlier builds and no larger supercell, a blind test missed our pass mark on 15 acceptors, whose depths were 0.20 eV from measured ones on average (75% of the mean depth), and mostly too large. Formation energies were checked only for 8 interstitial 3d metals in Si, and were 0.43 eV (16%) from measured ones on average, and mostly too low.", "formation_energies": "They are VASP's, all lowered by 0.01 eV, which is our DFT code's difference from it on single points at a charge of −1, each with its own elements. That is because VASP's PAW files here are lighter."}, "values": {"host_band_gap_in_HSE06_eV": 0.88, "stable_charges": [1, 0, -1], "transition_levels": [{"charges": "+1/0", "above_valence_band_eV": 0.18, "below_conduction_band_eV": 0.69}, {"charges": "0/-1", "above_valence_band_eV": 0.38, "below_conduction_band_eV": 0.5}], "formation_energy_with_fermi_level_at_valence_band_top_eV": {"+1": 2.84, "0": 3.02, "-1": 3.4}, "formation_energy_with_fermi_level_in_mid_gap_eV": 2.96, "growth_for_these_energies": {"favours_the_defect": "most", "chemical_potentials_from_elements_at_0_K_eV": {"Ba": -2.47, "Ga": -0.3}, "in_equilibrium_with": ["solid BaGa₂Sb₂ from the Materials Project", "solid BaSb₂ from the Materials Project"]}, "unpaired_electrons": {"+1": 0, "0": 1, "-1": 0}, "capture_of_a_carrier": {"check_of_the_relaxation_energy": {"method": "r²SCAN+rVV10 in VASP, on its own structures, corrected for each cell's size", "in_the_first_supercell_at_one_k_point_eV": 0.31, "in_128_atoms_with_four_k_points_eV": 0.21, "note": "If the defect's level is nearly degenerate, those four can hide a real Jahn–Teller distortion, and that cell's value may itself be too low."}, "doubt": "In r²SCAN+rVV10 a larger supercell with four k-points makes the relaxation energy 32% lower. If the defect's level is nearly degenerate, those four can hide a real Jahn–Teller distortion, and that cell's value may itself be too low. Neither cell's value is known to be right. This capture's own is the first cell's, so it and the distance, Huang–Rhys factor, barrier and emission that go with it can't be trusted. The zero-phonon line doesn't depend on it.", "charge_before": 0, "captures": "electron", "zero_phonon_line_eV": 0.5, "relaxation_energy_eV": 0.31, "huang_rhys_factor": null, "classical_barrier_to_nonradiative_capture_eV": null, "emission_peak_if_radiative_eV": null, "emission_width_at_300_K_eV": null}}, "bader_charges": {"method": "Bader's partition of r²SCAN+rVV10's density in our DFT code, on VASP's structures and spins, in units of e. They are usually much smaller than formal charges.", "by_the_cell's_charge": {"+1": {"guest": 1.23, "atom_that_it_replaces": 0.37, "nearest_neighbours": [{"element": "Ga", "count": 4, "mean_charge": 0.32, "in_the_perfect_crystal": 0.37}, {"element": "Sb", "count": 6, "mean_charge": -0.46, "in_the_perfect_crystal": -0.37}]}, "0": {"guest": 1.23, "atom_that_it_replaces": 0.37, "nearest_neighbours": [{"element": "Ga", "count": 4, "mean_charge": 0.29, "in_the_perfect_crystal": 0.37}, {"element": "Sb", "count": 6, "mean_charge": -0.48, "in_the_perfect_crystal": -0.37}]}, "−1": {"guest": 1.22, "atom_that_it_replaces": 0.37, "nearest_neighbours": [{"element": "Ga", "count": 2, "mean_charge": 0.21, "in_the_perfect_crystal": 0.38}, {"element": "Sb", "count": 4, "mean_charge": -0.5, "in_the_perfect_crystal": -0.37}]}}}, "second_code": {"method": "Our DFT code repeated the stable states in r²SCAN+rVV10 as single points on VASP's structures and spins, with its own PAW files and its own energies of the elements. It then searched each for a lower electronic state, with the spin free and the atoms held. The structures, the band edges, any change in a larger supercell and any hydrogen-like estimate are taken from the first calculation, so those aren't checked.", "levels_above_valence_band": {"(+1/0)": {"VASP_eV": 0.18, "dft_eV": 0.19, "difference_as_percent_of_the_gap": 0.6}, "(0/−1)": {"VASP_eV": 0.38, "dft_eV": 0.38, "difference_as_percent_of_the_gap": 0.1}}, "formation_energy_from_the_elements_in_mid_gap": {"VASP_eV": 0.8, "dft_eV": 0.8, "difference_as_percent": -0.9}, "search_by_charge": {"+1": "It found no state more than 0.05 eV lower.", "0": "It found no state more than 0.05 eV lower.", "−1": "It found no state more than 0.05 eV lower."}}, "g0w0": {"method": "Our DFT code ran G₀W₀ from r²SCAN, without spin–orbit coupling, on the host's own cell, with a k-mesh of 4×4×4, and on the defect's closed shells, with the supercell's 54 sites and one k-point. A closed shell's quasiparticle gives the level with the atoms held, and our own code corrects that for the cell's size, taking its charge as a point. VASP's energy of the relaxation that follows is added where an electron leaves, and subtracted where one arrives. A level that takes several electrons at once is the mean of its steps. These levels weren't converged in the cell's size or checked against measurements, and a d or f level can depend strongly on the functional from which G₀W₀ starts.", "host's_gap_eV": 0.86, "levels": {"(+1/0)": {"r²SCAN+rVV10's_level_as_percent_of_HSE06's_gap": 21, "G₀W₀'s_level_above_its_valence_band_eV": 0.27, "as_percent_of_its_gap": 32, "steps": [{"from_charge": 1, "to_charge": 0, "G₀W₀'s_level_with_the_atoms_held_eV": 1.02, "r²SCAN+rVV10's_relaxation_energy_eV": 0.24, "change_in_a_larger_supercell_eV": -0.5}]}, "(0/−1)": {"r²SCAN+rVV10's_level_as_percent_of_HSE06's_gap": 43, "G₀W₀'s_level_above_its_valence_band_eV": 0.33, "as_percent_of_its_gap": 38, "steps": [{"from_charge": -1, "to_charge": 0, "G₀W₀'s_level_with_the_atoms_held_eV": 0.32, "r²SCAN+rVV10's_relaxation_energy_eV": 0.31, "change_in_a_larger_supercell_eV": -0.31}]}}}}, "HSE06": {"method": {"name": "HSE06 supercell at one k-point, with the atoms relaxed from where r²SCAN+rVV10 left them after a search in PBEsol, and corrected for its size, with r²SCAN+rVV10's changes of energy in a larger supercell of 128 atoms at four k-points", "program": "Our DFT code, after the semilocal runs in VASP 6.6.1, with our own scripts for the search, the relaxations and the size correction", "known_error": "As it's run here, 22 levels of single acceptors were 0.12 eV from measured ones on average, or 29% of their mean depth. It gave no value for 2 more, which may be the harder ones. The tests of the method as it's run here weren't blind: the calculation, and our rules for which values count, were refined after results on those cases had been seen, though nothing was fitted to them."}, "values": {"host_band_gap_eV": 0.88, "stable_charges": [1, 0, -1], "transition_levels": [{"charges": "+1/0", "above_valence_band_eV": 0.17, "below_conduction_band_eV": 0.71}, {"charges": "0/-1", "above_valence_band_eV": 0.28, "below_conduction_band_eV": 0.6}], "capture_of_a_carrier": {"check_of_the_relaxation_energy": {"method": "r²SCAN+rVV10 in VASP, on its own structures, corrected for each cell's size", "in_the_first_supercell_at_one_k_point_eV": 0.31, "in_128_atoms_with_four_k_points_eV": 0.21, "note": "If the defect's level is nearly degenerate, those four can hide a real Jahn–Teller distortion, and that cell's value may itself be too low."}, "doubt": "In r²SCAN+rVV10 a larger supercell with four k-points makes the relaxation energy 32% lower. If the defect's level is nearly degenerate, those four can hide a real Jahn–Teller distortion, and that cell's value may itself be too low. Neither cell's value is known to be right. This capture's own is the first cell's, so it and the distance, Huang–Rhys factor, barrier and emission that go with it can't be trusted. The zero-phonon line doesn't depend on it.", "charge_before": 0, "captures": "electron", "zero_phonon_line_eV": 0.6, "relaxation_energy_eV": 0.34, "huang_rhys_factor": null, "classical_barrier_to_nonradiative_capture_eV": null, "emission_peak_if_radiative_eV": null, "emission_width_at_300_K_eV": null}}}, "DD-RSH-CAM": {"method": {"name": "DD-RSH-CAM supercell at one k-point, with the atoms relaxed from where r²SCAN+rVV10 left them after a search in PBEsol, and corrected for its size, with r²SCAN+rVV10's changes of energy in a larger supercell of 128 atoms at four k-points", "program": "Our DFT code, after the semilocal runs in VASP 6.6.1, with our own scripts for the search, the relaxations and the size correction", "known_error": "As it's run here, 20 levels of single acceptors were 0.53 eV from measured ones on average, or 122% of their mean depth, and mostly too deep. We count that as a miss. It gave no value for 4 more, which may be the harder ones. The tests of the method as it's run here weren't blind: the calculation, and our rules for which values count, were refined after results on those cases had been seen, though nothing was fitted to them."}, "values": {"host_band_gap_eV": 1.01, "stable_charges": [1, 0, -1], "transition_levels": [{"charges": "+1/0", "above_valence_band_eV": 0.19, "below_conduction_band_eV": 0.82}, {"charges": "0/-1", "above_valence_band_eV": 0.31, "below_conduction_band_eV": 0.7}], "capture_of_a_carrier": {"check_of_the_relaxation_energy": {"method": "r²SCAN+rVV10 in VASP, on its own structures, corrected for each cell's size", "in_the_first_supercell_at_one_k_point_eV": 0.31, "in_128_atoms_with_four_k_points_eV": 0.21, "note": "If the defect's level is nearly degenerate, those four can hide a real Jahn–Teller distortion, and that cell's value may itself be too low."}, "doubt": "In r²SCAN+rVV10 a larger supercell with four k-points makes the relaxation energy 32% lower. If the defect's level is nearly degenerate, those four can hide a real Jahn–Teller distortion, and that cell's value may itself be too low. Neither cell's value is known to be right. This capture's own is the first cell's, so it and the distance, Huang–Rhys factor, barrier and emission that go with it can't be trusted. The zero-phonon line doesn't depend on it.", "charge_before": 0, "captures": "electron", "zero_phonon_line_eV": 0.7, "relaxation_energy_eV": 0.31, "huang_rhys_factor": null, "classical_barrier_to_nonradiative_capture_eV": null, "emission_peak_if_radiative_eV": null, "emission_width_at_300_K_eV": null}}}}, "formation_energy_from_the_elements_in_mid_gap": {"about": "The guest comes from its element at 0 K, and any atom that it replaces returns to its own, so no compound limits their chemical potentials. The Fermi level is in the middle of HSE06's gap, and each method has its own lowest charge there. The elements have r²SCAN's structures and magnetic orders in each method, but for weak moments and moves worth under 0.05 eV, and any change that r²SCAN found in a larger supercell is added in each. Unless it's noted otherwise, the r²SCAN and rev-vdW-DF2 values are VASP's, shifted by our DFT code's difference from it on single points in r²SCAN. The HSE06 value comes from the same code and supercells as its levels, with no dispersion forces. The rev-vdW-DF2 value comes from single points in VASP on r²SCAN's structures and spins, at each charge within 0.5 eV of the lowest in r²SCAN. HSE06's and rev-vdW-DF2's formation energies haven't been checked against measurements.", "r²SCAN+rVV10": {"program": "VASP, shifted towards our DFT code", "charge": -1, "energy_eV": 0.8}, "HSE06": {"program": "our DFT code", "charge": -1, "energy_eV": 1.16, "by_charge_with_fermi_level_at_valence_band_top_eV": {"+1": 1.14, "0": 1.31, "−1": 1.59}}, "rev-vdW-DF2": {"program": "VASP, shifted towards our DFT code", "charge": -1, "energy_eV": 0.63}, "agreement": {"on_the_sign": "they agree", "spread_eV": 0.53, "spread_as_percent_of_the_mean_size": 61}}, "explaining_quantities": {"about": "These are for the first supercell, and the charges that came out stable, except those whose energy is only an estimate. Each functional relaxes from the last one's structure, and stops once it's predicted to gain under 8 meV more (16 in r²SCAN, after its first step), so distances may be a few hundredths of an Å off its own minimum, or still the last one's. One k-point can split bonds that should be equal, by as much as 6% for a soft centre in a narrow gap, and so a splitting of that size doesn't show a real distortion. A guest's move off its site may be false too. Orbitals are Kohn–Sham ones at the supercell's one k-point, which misses the band edges, and count from that functional's own valence-band top with no correction for the cell's charge, so they aren't transition levels. The nearest atoms needn't all be bonded.", "host_band_edges_on_r²SCAN+rVV10's_structure_with_the_mean_potentials_aligned": {"r²SCAN+rVV10": {"valence_band_top_eV": 0.0, "conduction_band_bottom_eV": 0.5}, "HSE06": {"valence_band_top_eV": -0.2, "conduction_band_bottom_eV": 0.67}}, "host_static_permittivity_in_r²SCAN_principal_values": [16.3, 16.3, 16.3], "r²SCAN+rVV10": {"moments_and_shares": "within VASP's atomic spheres", "nearest_atoms_of_the_replaced_atom_Å": {"Sb": [2.64, 2.64, 2.64, 2.64]}, "by_charge": {"+1": {"nearest_atoms_Å": {"Sb": [3.19, 3.19, 3.37, 3.38, 3.59, 3.59], "Ga": [3.62, 3.62, 3.63, 3.63]}, "guest_off_its_site_Å": 1.45, "largest_move_of_a_host_atom_Å": 1.06, "the_cell's_moment_μB": 0, "highest_filled_orbital": {"eV": -0.29, "percent_on_the_guest": 0}, "lowest_empty_orbital": {"eV": 0.8, "percent_on_the_guest": 3}}, "0": {"nearest_atoms_Å": {"Sb": [3.21, 3.21, 3.36, 3.37, 3.72, 3.73], "Ga": [3.61, 3.61, 3.64, 3.65]}, "guest_off_its_site_Å": 1.45, "largest_move_of_a_host_atom_Å": 1.11, "the_cell's_moment_μB": 1, "moment_on_the_guest_μB": 0.02, "highest_filled_orbital": {"eV": 0.35, "percent_on_the_guest": 4}, "lowest_empty_orbital": {"eV": 0.69, "percent_on_the_guest": 4}}, "-1": {"nearest_atoms_Å": {"Sb": [3.13, 3.13, 3.27, 3.35], "Ga": [3.4, 3.53, 3.83]}, "guest_off_its_site_Å": 1.37, "largest_move_of_a_host_atom_Å": 1.66, "the_cell's_moment_μB": 0, "highest_filled_orbital": {"eV": 0.11, "percent_on_the_guest": 4}, "lowest_empty_orbital": {"eV": 1.14, "percent_on_the_guest": 1}}}}, "HSE06": {"moments_and_shares": "Hirshfeld's and Voronoi's, in our DFT code", "nearest_atoms_of_the_replaced_atom_Å": {"Sb": [2.64, 2.64, 2.64, 2.64]}, "by_charge": {"+1": {"nearest_atoms_Å": {"Sb": [3.2, 3.2, 3.35, 3.36, 3.59, 3.6], "Ga": [3.62, 3.63, 3.63, 3.64]}, "guest_off_its_site_Å": 1.44, "largest_move_of_a_host_atom_Å": 1.07, "the_cell's_moment_μB": 0, "highest_filled_orbital": {"eV": -0.35, "percent_on_the_guest": 0}, "lowest_empty_orbital": {"eV": 1.13, "percent_on_the_guest": 5}}, "0": {"nearest_atoms_Å": {"Sb": [3.2, 3.2, 3.34, 3.35, 3.73, 3.74], "Ga": [3.62, 3.62, 3.64, 3.64]}, "guest_off_its_site_Å": 1.43, "largest_move_of_a_host_atom_Å": 1.1, "the_cell's_moment_μB": 1, "moment_on_the_guest_μB": 0.05, "highest_filled_orbital": {"eV": 0.38, "percent_on_the_guest": 4}, "lowest_empty_orbital": {"eV": 0.95, "percent_on_the_guest": 5}}, "-1": {"nearest_atoms_Å": {"Sb": [3.11, 3.12, 3.23, 3.31], "Ga": [3.4, 3.54, 3.82]}, "guest_off_its_site_Å": 1.33, "largest_move_of_a_host_atom_Å": 1.64, "the_cell's_moment_μB": 0, "highest_filled_orbital": {"eV": 0.08, "percent_on_the_guest": 5}, "lowest_empty_orbital": {"eV": 1.54, "percent_on_the_guest": 2}}}}, "DD-RSH-CAM": {"moments_and_shares": "Hirshfeld's and Voronoi's, in our DFT code", "nearest_atoms_of_the_replaced_atom_Å": {"Sb": [2.64, 2.64, 2.64, 2.64]}, "by_charge": {"+1": {"nearest_atoms_Å": {"Sb": [3.2, 3.2, 3.34, 3.35, 3.54, 3.55], "Ga": [3.61, 3.61, 3.61, 3.62]}, "guest_off_its_site_Å": 1.48, "largest_move_of_a_host_atom_Å": 1.07, "the_cell's_moment_μB": 0, "highest_filled_orbital": {"eV": -0.32, "percent_on_the_guest": 0}, "lowest_empty_orbital": {"eV": 1.13, "percent_on_the_guest": 5}}, "0": {"nearest_atoms_Å": {"Sb": [3.2, 3.2, 3.34, 3.35, 3.67, 3.68], "Ga": [3.6, 3.6, 3.62, 3.62]}, "guest_off_its_site_Å": 1.48, "largest_move_of_a_host_atom_Å": 1.12, "the_cell's_moment_μB": 1, "moment_on_the_guest_μB": 0.05, "highest_filled_orbital": {"eV": 0.4, "percent_on_the_guest": 4}, "lowest_empty_orbital": {"eV": 0.94, "percent_on_the_guest": 5}}, "-1": {"nearest_atoms_Å": {"Sb": [3.11, 3.12, 3.23, 3.3], "Ga": [3.38, 3.52, 3.81]}, "guest_off_its_site_Å": 1.38, "largest_move_of_a_host_atom_Å": 1.67, "the_cell's_moment_μB": 0, "highest_filled_orbital": {"eV": 0.1, "percent_on_the_guest": 5}, "lowest_empty_orbital": {"eV": 1.51, "percent_on_the_guest": 3}}}}}, "structure": {"host": {"relaxed_in": "r²SCAN+rVV10", "relaxed_by": "our DFT code", "cell": {"a": 6.105}, "sites": [["Ga", "4a", 0, 0, 0], ["Sb", "4c", 0.25, 0.25, 0.25]], "starting_structure": "a calculated one from the Materials Project"}, "defect_in_r²SCAN+rVV10": {"supercell_vectors_Å": [[9.157, 0.0, -9.157], [0.0, 9.157, -9.157], [9.157, 9.157, 0.0]], "the_16_nearest_atoms_from_the_guest_by_charge_Å": {"+1": [["Sb", 2.25, -0.33, -2.24], ["Sb", -2.24, -0.35, 2.25], ["Sb", -1.31, 2.82, -1.32], ["Sb", 1.32, 2.82, 1.3], ["Sb", 1.47, -2.93, 1.46], ["Sb", -1.45, -2.94, -1.47], ["Ga", -3.24, -1.61, 0.08], ["Ga", 0.09, -1.6, -3.24], ["Ga", -0.07, -1.6, 3.26], ["Ga", 3.26, -1.6, -0.08], ["Ga", -2.97, 1.59, -2.99], ["Ga", 2.99, 1.6, 2.97], ["Ga", 0.02, -4.61, 0.0], ["Sb", -4.57, 0.0, -1.53], ["Sb", -1.52, 0.0, -4.58], ["Sb", 1.54, 0.01, 4.58]], "0": [["Sb", -2.21, -0.56, 2.25], ["Sb", 2.25, -0.57, -2.22], ["Sb", -1.31, 2.8, -1.32], ["Sb", 1.34, 2.79, 1.34], ["Ga", -3.2, -1.68, 0.03], ["Ga", 0.03, -1.68, -3.2], ["Ga", 0.01, -1.67, 3.24], ["Ga", 3.24, -1.67, 0.01], ["Sb", -1.49, -3.07, -1.49], ["Sb", 1.52, -3.06, 1.52], ["Ga", -2.98, 1.58, -2.98], ["Ga", 3.01, 1.58, 3.01], ["Ga", 0.02, -4.66, 0.02], ["Ga", 3.12, 1.71, -3.1], ["Ga", -3.1, 1.71, 3.12], ["Sb", -1.51, -0.02, -4.55]], "-1": [["Sb", -2.04, -0.31, 2.35], ["Sb", 2.13, -1.34, -1.87], ["Sb", -1.71, 2.67, -0.79], ["Sb", 1.05, 2.56, 1.9], ["Ga", -0.32, -2.1, -2.65], ["Ga", 2.82, -2.03, 0.61], ["Ga", 2.69, 1.21, -2.45], ["Ga", -3.41, -1.83, 0.69], ["Sb", -1.86, -3.36, -0.88], ["Sb", 1.12, -3.34, 2.16], ["Ga", -0.42, -1.84, 3.73], ["Ga", -3.31, 1.29, -2.39], ["Sb", -1.83, -0.34, -3.94], ["Ga", 2.66, 1.27, 3.56], ["Sb", 4.22, -0.34, 2.1], ["Ga", -0.38, 4.23, -2.4]]}}}, "notes": {"on all the methods": ["Charges from +1 to −1 were calculated, in a supercell of 54 atoms whose images lie 12.9 Å apart. There, at one mean-value k-point, away from Γ, VASP relaxed 50 defect structures with PBEsol, and then, with r²SCAN+rVV10, the best at each charge that the defect held. A relaxation stops, often at its first step in the second functional, once it is predicted to gain under 4 meV more in the first or 8 meV in the second (16 after its first step), and that gain is counted. One that runs out of steps may have up to 50 meV left. The size correction (after Kumagai and Oba) uses a static permittivity of 16.3. Across a direct gap of only 0.53 eV that permittivity may be too large, and so the correction too small. Of the structures in PBEsol, 36 began from random distortions, at charges of +1, 0 and −1. Where PBEsol left other forms near the best there, the lowest few were relaxed in r²SCAN+rVV10 too. Last, four in PBEsol began from the best structure of a nearby charge. That stage found no clearly lower state that is counted. Since the first supercell's size can decide between close structures, three more of them, at charges of 0 and −1, were relaxed in r²SCAN+rVV10 in a larger one too. No clearly lower state came of that.", "This Ba has no valence electron left to give once the defect's charge is −1, so at +1 the further holes are on the host's atoms.", "At a charge of +1 and 0 the larger supercell changed the energy by far more than is usual, so the two cells may have relaxed to different structures, and the energies and levels there are less sure. The capture's numbers may then be far off, since its energy includes that change, and its relaxation is the first cell's.", "Only the nearest neighbours are listed, so longer bonds may be left out.", "Every value leaves out spin–orbit coupling, which in r²SCAN+rVV10 narrows the host's gap by 0.22 eV (42%).", "The host was relaxed with its symmetry kept. On a coarser k-mesh that both codes took, VASP's gap with the supercell's PAW files differs from our DFT code's in HSE06 by +0.007 eV (+0.8%), and in DD-RSH-CAM by +0.060 eV (+5.9%). The conduction-band bottom is set by our DFT code's gap, so depths below it from VASP's cells would change by as much against VASP's own.", "DD-RSH-CAM's share of exact exchange comes from the electronic permittivity in r²SCAN, and wasn't made self-consistent. Fitted to the screening in the random-phase approximation on r²SCAN's bands, its inverse range is 1.16 Å⁻¹.", "The search can still miss a lower structure. In 91 settled defects of a random sample, twelve further random starting structures at each charge that they held lowered the least energy at some Fermi level by over 0.1 eV in 11, in r²SCAN's first supercell. The median of those falls was 0.4 eV (17% of the gap), and the largest 1.9 eV. Counting unstable charges too, 27 of 424 states fell by over 0.1 eV. This record's values include no such further random structures.", "To scale any error here, 0.1 eV is 11% of this crystal's gap in HSE06. The tests and other runs of ours that the methods' notes cite mostly used earlier builds of the programs."], "on r²SCAN+rVV10": ["Aligned by the mean electrostatic potential, HSE06's valence-band top lies 0.20 eV below r²SCAN+rVV10's, and its conduction-band bottom 0.18 eV above r²SCAN+rVV10's, whose gap is 0.50 eV with the supercell's settings. Unless it is said below, a deep level stays put while those edges move, so its depth changes by that edge's shift.", "With r²SCAN+rVV10, VASP also relaxed the states that are stable or nearly so in a larger supercell, of 128 atoms whose images lie 17.3 Å apart, and corrected them likewise. That changed their energies by +1.05 eV at +1, +0.54 eV at 0 and +0.24 eV at −1. In that cell they and the perfect crystal were last relaxed with four k-points in place of one, which by itself changed their energies by up to 0.41 eV. The results include those changes, while the structures and the relaxation that follows a capture are the first cell's. Any other charge takes the change of the nearest one that was repeated. Counting from the valence-band top, the first cell alone gave (+1/−1) at 0.69 eV. A still larger cell might move (+1/0), (0/−1) and the formation energy by up to as much again, either way.", "At a charge of −1, it has 4 Sb at 3.13 to 3.35 Å and 2 Ga at 3.40 to 3.53 Å, where Ga had 4 Sb at 2.64 Å, and lies 1.4 Å off the site, and one Sb atom has moved 1.7 Å away from the defect's site, and two Sb have formed a bond of 3.19 Å. At a charge of 0, with one unpaired electron and 55% of the atoms' spin on two Sb and two Ga, it has 6 Sb at 3.21 to 3.73 Å and 4 Ga at 3.61 to 3.65 Å, where Ga had 4 Sb at 2.64 Å, and lies 1.5 Å off the site, and 2 Sb atoms have moved 1.1 Å away from the defect's site. At a charge of +1, it has 6 Sb at 3.19 to 3.59 Å and 4 Ga at 3.62 Å, where Ga had 4 Sb at 2.64 Å, and lies 1.5 Å off the site, and 2 Sb atoms have moved 1.0 to 1.1 Å away from the defect's site, and two Sb have formed a bond of 3.29 Å.", "At a charge of 0 the defect can capture an electron from the conduction-band bottom, which frees 0.50 eV. The atoms then move, by 15.3 amu^½ Å in mass-weighted distance, and give 0.31 eV to phonons. Of that relaxation, 0.02 eV is the correction for the cell's size, mostly for the ions' polarisation beyond it. The motion and its forces are only those within the cell. By the forces that set off that motion, the phonons' mean energy is 14 meV. Any error in HSE06's gap passes into these energies. In our tests of an earlier version of this method in GaN, emission peaks were 0.15 to 0.9 eV too low, or 4 to 26% of its gap. In r²SCAN+rVV10 a larger supercell with four k-points makes the relaxation energy 32% lower. If the defect's level is nearly degenerate, those four can hide a real Jahn–Teller distortion, and that cell's value may itself be too low. Neither cell's value is known to be right. This capture's own is the first cell's, so it and the distance, Huang–Rhys factor, barrier and emission that go with it can't be trusted. The zero-phonon line doesn't depend on it.", "The supercell's shape and volume were held, and the strain around this Ba reaches its images, so the formation energies may be too high or too low.", "The level (+1/0) lies inside r²SCAN's own valence band, and would leave the gap if it moved with that edge to HSE06's. The charge 0 is stable by only 0.10 eV, which is within this method's error, so it may not be stable at all.", "The chemical potentials rest on energies at 0 K in r²SCAN+rVV10, by our DFT code, of the elements, the host and any competing phases, each relaxed within its symmetry and searched for lower magnetic states in small cells. Those phases were picked from lists of known and predicted crystals by earlier calculations and learned potentials' estimates, so one may have been missed. Unmeasured cells that seem to be only the host with a little of the guest weren't counted."], "on HSE06": ["Our DFT code then relaxed the perfect cell and three of the defect's structures in HSE06, on the same lattice but without dispersion forces. The perfect cell's atoms hardly moved. The valence-band top is the perfect cell's highest level, moved by HSE06's step from its k-point to the true top, and the gap of 0.9 eV is HSE06's by our DFT code.", "At each structure's end our DFT code searched for a lower electronic state, with the net spin free. The atoms were held in that search, so it can miss a state that is lower only once they have moved. For the states that count it found none more than 0.03 eV lower.", "With r²SCAN+rVV10, VASP also relaxed the states that are stable or nearly so in a larger supercell, of 128 atoms whose images lie 17.3 Å apart, and corrected them likewise. That changed their energies by +1.05 eV at +1, +0.54 eV at 0 and +0.24 eV at −1. In that cell they and the perfect crystal were last relaxed with four k-points in place of one, which by itself changed their energies by up to 0.41 eV. HSE06 wasn't run in that cell, and its energies at those charges are given the same changes. A still larger cell might move a level by up to as much again, either way. Any other charge takes the change of the nearest one that was repeated.", "As the Fermi level rises through the gap, the defect's charge goes from +1 to 0, then −1. (+1/0) lies 0.17 eV above the valence-band top and 0.71 eV below the conduction-band bottom. (0/−1) lies 0.28 eV above the valence-band top and 0.60 eV below the conduction-band bottom.", "Counting from the valence-band top, the study from r²SCAN+rVV10's energies, in the same gap, has (+1/0) at 0.19 eV; (0/−1) at 0.38 eV.", "At a charge of −1, it has 4 Sb at 3.11 to 3.31 Å and 2 Ga at 3.40 to 3.54 Å, where Ga had 4 Sb at 2.64 Å, and lies 1.3 Å off the site, and one Sb atom has moved 1.6 Å away from the defect's site, and two Sb have formed a bond of 3.20 Å. At a charge of 0, with one unpaired electron and 43% of the atoms' spin on three Sb, it has 6 Sb at 3.20 to 3.74 Å and 4 Ga at 3.63 Å, where Ga had 4 Sb at 2.64 Å, and lies 1.4 Å off the site, and 2 Sb atoms have moved 1.1 Å away from the defect's site. At a charge of +1, it has 6 Sb at 3.20 to 3.60 Å and 4 Ga at 3.63 Å, where Ga had 4 Sb at 2.64 Å, and lies 1.4 Å off the site, and 2 Sb atoms have moved 1.0 to 1.1 Å away from the defect's site, and two Sb have formed a bond of 3.29 Å.", "The defect's own relaxation in HSE06 gained 0.01 eV at +1, 0.01 eV at 0 and 0.02 eV at −1.", "At a charge of 0 the defect can capture an electron from the conduction-band bottom, which frees 0.60 eV. The atoms then move, by 15.4 amu^½ Å in mass-weighted distance, and give 0.34 eV to phonons. Of that relaxation, 0.02 eV is the correction for the cell's size, mostly for the ions' polarisation beyond it. The motion and its forces are only those within the cell. By the forces that set off that motion, the phonons' mean energy is 13 meV. Any error in HSE06's gap passes into these energies. This hybrid's light, as it's calculated here, wasn't checked against measurement. In r²SCAN+rVV10 a larger supercell with four k-points makes the relaxation energy 32% lower. If the defect's level is nearly degenerate, those four can hide a real Jahn–Teller distortion, and that cell's value may itself be too low. Neither cell's value is known to be right. This capture's own is the first cell's, so it and the distance, Huang–Rhys factor, barrier and emission that go with it can't be trusted. The zero-phonon line doesn't depend on it.", "The charge 0 is stable by only 0.06 eV, which is within this method's error, so it may not be stable at all."], "on DD-RSH-CAM": ["Our DFT code then relaxed the perfect cell and three of the defect's structures in DD-RSH-CAM, on the same lattice but without dispersion forces. The perfect cell's atoms hardly moved. The valence-band top is the perfect cell's highest level, moved by DD-RSH-CAM's step from its k-point to the true top, and the gap of 1.0 eV is DD-RSH-CAM's by our DFT code. DD-RSH-CAM's share of exact exchange falls from 100% at short range to 7% at long range, which is the inverse of the crystal's electronic permittivity, and is half way between at 0.4 Å.", "At each structure's end our DFT code searched for a lower electronic state, with the net spin free. The atoms were held in that search, so it can miss a state that is lower only once they have moved. For the states that count it found none more than 0.03 eV lower.", "With r²SCAN+rVV10, VASP also relaxed the states that are stable or nearly so in a larger supercell, of 128 atoms whose images lie 17.3 Å apart, and corrected them likewise. That changed their energies by +1.05 eV at +1, +0.54 eV at 0 and +0.24 eV at −1. In that cell they and the perfect crystal were last relaxed with four k-points in place of one, which by itself changed their energies by up to 0.41 eV. DD-RSH-CAM wasn't run in that cell, and its energies at those charges are given the same changes. A still larger cell might move a level by up to as much again, either way. Any other charge takes the change of the nearest one that was repeated.", "As the Fermi level rises through the gap, the defect's charge goes from +1 to 0, then −1. (+1/0) lies 0.19 eV above the valence-band top and 0.82 eV below the conduction-band bottom. (0/−1) lies 0.31 eV above the valence-band top and 0.70 eV below the conduction-band bottom.", "Counting from the valence-band top, the study from r²SCAN+rVV10's energies, in HSE06's gap of 0.9 eV, has (+1/0) at 0.19 eV; (0/−1) at 0.38 eV. That puts (+1/0) 0.69 eV and (0/−1) 0.50 eV below HSE06's conduction-band bottom.", "At a charge of −1, it has 4 Sb at 3.11 to 3.30 Å and 2 Ga at 3.38 to 3.52 Å, where Ga had 4 Sb at 2.64 Å, and lies 1.4 Å off the site, and one Sb atom has moved 1.7 Å away from the defect's site, and two Sb have formed a bond of 3.19 Å. At a charge of 0, with one unpaired electron and 42% of the atoms' spin on three Sb, it has 6 Sb at 3.20 to 3.68 Å and 4 Ga at 3.61 Å, where Ga had 4 Sb at 2.64 Å, and lies 1.5 Å off the site, and 2 Sb atoms have moved 1.1 Å away from the defect's site. At a charge of +1, it has 6 Sb at 3.20 to 3.55 Å and 4 Ga at 3.61 Å, where Ga had 4 Sb at 2.64 Å, and lies 1.5 Å off the site, and 2 Sb atoms have moved 1.0 to 1.1 Å away from the defect's site, and two Sb have formed a bond of 3.28 Å.", "The defect's own relaxation in DD-RSH-CAM gained 0.02 eV at +1, 0.02 eV at 0 and 0.03 eV at −1.", "At a charge of 0 the defect can capture an electron from the conduction-band bottom, which frees 0.70 eV. The atoms then move, by 15.9 amu^½ Å in mass-weighted distance, and give 0.31 eV to phonons. By the forces that set off that motion, the phonons' mean energy is 13 meV. Any error in DD-RSH-CAM's gap passes into these energies. This hybrid's light, as it's calculated here, wasn't checked against measurement. In r²SCAN+rVV10 a larger supercell with four k-points makes the relaxation energy 32% lower. If the defect's level is nearly degenerate, those four can hide a real Jahn–Teller distortion, and that cell's value may itself be too low. Neither cell's value is known to be right. This capture's own is the first cell's, so it and the distance, Huang–Rhys factor, barrier and emission that go with it can't be trusted. The zero-phonon line doesn't depend on it.", "The charge 0 is stable by only 0.06 eV, which is within this method's error, so it may not be stable at all."]}, "run_times": ["HSE06 single point, with a search for lower states, in our DFT code, 2 runs (54 atoms): 103 to 175 s each on 8 vCPUs (AMD EPYC, Intel Xeon).", "HSE06 relaxation, with a search for lower states, in our DFT code, 4 runs (54 atoms): 77 to 1,270 s each on 8 vCPUs (AMD EPYC, Intel Xeon).", "HSE06 band edges of the host in our DFT code (2 atoms): 7 s on 16 vCPUs (AMD EPYC).", "DD-RSH-CAM single point, with a search for lower states, in our DFT code, 2 runs (54 atoms): 169 to 216 s each on 8 vCPUs (AMD EPYC, Intel Xeon).", "DD-RSH-CAM relaxation, with a search for lower states, in our DFT code, 4 runs (54 atoms): 134 to 1,672 s each on 8 vCPUs (AMD EPYC, Intel Xeon).", "DD-RSH-CAM band edges of the host in our DFT code (2 atoms): 6 s on 16 vCPUs (AMD EPYC).", "HSE06 single point of a reference in our DFT code, 2 runs (1 to 4 atoms): 9 to 23 s each on 8 vCPUs (AMD EPYC).", "r²SCAN+rVV10 single point, with a search for lower states, in our DFT code, 4 runs (54 atoms): 44 to 141 s each on 8 vCPUs (AMD EPYC, Intel Xeon).", "r²SCAN+rVV10 single point of a reference in our DFT code, 2 runs (1 to 4 atoms): 3 to 6 s each on 8 vCPUs (AMD EPYC).", "G₀W₀ of the host in our DFT code (2 atoms): 26 s on 16 vCPUs (Intel Xeon).", "G₀W₀ of a doped supercell in our DFT code, 2 runs (54 atoms): 280 to 332 s each on 16 vCPUs (Intel Xeon)."]}